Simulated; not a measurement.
{"formula": "CaPb2S3", "space_group": "Immm", "property": "band gap", "method": {"name": "HSE06, without phonons or spin–orbit coupling, but for the values that name the coupling", "program": "dft", "known_error": "In our tests on 56 compounds of Tl, Pb or Bi, HSE06 without spin–orbit coupling missed the measured gap by 0.5 eV on average, and was usually too wide."}, "notes": ["HSE06's band edges were sought on its k-mesh, at points where the ground state's bands lie at or near their edges, and where its own levels pointed to a narrower gap. So a place that symmetry doesn't fix is usually taken from those bands, and is only rough.", "The change that spin–orbit coupling makes to the gap is from HSE06 made self-consistent with it.", "In our tests on 16 gaps under 4 eV, HSE06 with the coupling was 0.2 eV narrower than measured on average, and it can be 1 eV narrower in an ionic crystal.", "Coordinates of k are in the reciprocal axes of the conventional cell."], "values": {"band_gap_eV": 1.73, "gap_type": "indirect", "valence_top_at": "near k = (0, 0.55, 0)", "conduction_bottom_at": "zone-boundary point k = (0.5, 0.5, 0)", "least_direct_gap_eV": 1.99, "least_direct_gap_at": "near k = (0, 0.55, 0.13)", "band_gap_with_spin_orbit_eV": 1.27, "gap_type_with_spin_orbit": "direct, or nearly so", "least_direct_gap_with_spin_orbit_eV": 1.27}, "structure": {"cell": {"a": 4.127, "b": 5.865, "c": 12.502}, "sites": [["Ca", "2a", 0, 0, 0], ["Pb", "4i", 0, 0, 0.3329], ["S", "2d", 0.5, 0, 0.5], ["S", "4j", 0.5, 0, 0.1567]], "relaxed_in": "r²SCAN+rVV10", "starting_structure": "a calculated one from the Alexandria database"}, "ground_state": {"method": "r²SCAN+rVV10", "program": "dft", "energy_above_hull_meV_per_atom": 15, "band_gap_eV": 1.47, "band_gap_with_spin_orbit_eV": 1.01, "magnetic_order": "none"}, "run_times": {"this_property": ["HSE06 single point with band energies, 2 runs (6 atoms): 8 s (32 k-points, bands at 2 k-points) and 13 s (135 k-points, bands at 8 k-points) on 16 vCPUs (Intel Xeon).", "HSE06+SOC single point with band energies (6 atoms, 32 k-points, bands at 2 k-points): 45 s on 16 vCPUs (Intel Xeon).", "Together these used 18 vCPU-minutes."]}}